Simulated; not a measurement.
{"material": "Ge/Hg₀.₂₅Zn₀.₃₇₅Mg₀.₃₇₅S on Ge(110)", "family": "junctions between semiconductors of different families", "design": {"substrate": "Ge", "face": "110", "first": "Ge", "second": "Hg0.25Zn0.375Mg0.375S"}, "junction": "Ge/Hg₀.₂₅Zn₀.₃₇₅Mg₀.₃₇₅S on Ge(110)", "substrate": "Ge", "face": "110", "method": "VASP. Each layer is strained to the substrate's lattice and relaxed in r²SCAN+rVV10. Its band edges are HSE06's, plus the shift that spin–orbit coupling gives the valence edge in r²SCAN. A superlattice of the two, relaxed in r²SCAN, lines them up. An alloy's conduction edge is the centre of its lowest unfolded valley. Its valence edge comes from the centre of its cell's three top levels, split again by the standard three-band formula, with its parents' calculated splitting under this strain and the cell's own strength of spin–orbit coupling.", "check_against_measurements": {"summary": "Against 14 measured junctions between families, the barrier for holes missed by 0.38 eV on average and by up to 0.75. Ten have germanium or its tin alloy as one side, six of them from one laboratory, and all ten steps came out too large in size. Only two join a III–V to a II–VI, and both came out about 0.2 eV too small. The other two, with silicon and copper chloride, came out 0.6 eV too small, and silicon-rich layers were left out of these rules after that was seen. Ten were measured on (001), where the offset depends on the interface's make-up, and all were calculated on (110). Barriers for electrons missed by 0.34 on average, their changes were no better than predicting none, and the gaps weren't scored.", "properties": {"barrier for holes": {"bar": "missed, with values 0.38 eV off on average against a bar of 0.34, though its error in a change is 0.17 where predicting no change has 0.49", "least_change_taken_as_resolved": "0.65 eV"}}, "failed": {"barrier for electrons": "an error in a change of 0.34 eV, against a bar of 0.17 and 0.33 for predicting no change"}}, "limits": "The atoms are at rest and the interfaces abrupt. Each layer is taken as coherent and uniform, whether or not it could be grown so. This method's gaps are mostly too small, by up to about 0.3 eV in cubic III–V compounds, 0.5 in cubic II–VI ones and 0.9 in ZnO, so it can close a narrow gap that is really open. Real interfaces between families mix and dope each other, which is left out. Against the centre of the top levels in cells of 256 atoms, in r²SCAN without spin–orbit coupling, an alloy's valence edge was mostly within 0.04 eV, but up to 0.12 too low in alloys of very unlike anions, whose highest, partly localised level lay up to 0.18 above it. The small cell also mixes the valleys, so the conduction edge can lie 0.3 eV above the cell's lowest level, and is then uncertain by about 0.1.", "definition": "A barrier is the step in energy that a carrier meets in passing from the first layer into the second, as the mean of the superlattice's two interfaces. For electrons it is the second layer's conduction edge less the first's, and for holes the first layer's valence edge less the second's.", "barriers_eV": {"HSE06": {"electrons": -0.255, "holes": 1.994}, "HSE06 with spin–orbit coupling": {"electrons": -0.255, "holes": 2.078}}, "alignment_as_calculated": "of type II, with electrons in the second layer and holes in the first, whose edges lie 0.46 eV apart (within the method's error of touching), though its smaller barrier is near enough to zero for the method's error to change the type", "first_layer": {"material": "Ge", "cell": "four atoms", "unstrained_a_by_Vegards_law_A": 5.65, "mean_strain_in_plane_percent": 0.0, "strain_along_growth_axis_percent": -0.0, "mean_tensile_stress_in_plane_GPa": -0.1, "mean_bond_lengths_A": {"Ge–Ge": 2.447}, "band_gap_eV": {"HSE06": 0.812, "HSE06 with spin–orbit coupling": 0.716}, "HSE06_valleys_above_conduction_edge_eV": {"L": [-0.0, -0.0, 0.0, 0.0], "Γ": [0.09], "Δ": [0.24, 0.24, 0.24], "X": [0.44, 0.44, 0.44]}, "r2SCAN_splitting_of_top_two_valence_bands_eV": 0.0, "structure_before_relaxing": {"cell_A": [[3.995, 0.0, 0.0], [0.0, 5.65, 0.0], [0.0, 0.0, 3.995]], "symbols": ["Ge", "Ge", "Ge", "Ge"], "positions_A": [[0.0, 0.0, 0.999], [0.0, 1.412, 2.996], [1.998, 2.825, 2.996], [1.998, 4.238, 0.999]]}, "structure_after_relaxing": {"cell_A": [[3.995, 0.0, 0.0], [0.0, 5.65, 0.0], [0.0, 0.0, 3.995]], "symbols": ["Ge", "Ge", "Ge", "Ge"], "positions_A": [[0.0, 0.0, 0.999], [0.0, 1.412, 2.996], [1.998, 2.825, 2.996], [1.998, 4.238, 0.999]]}}, "second_layer": {"material": "Hg0.25Zn0.375Mg0.375S", "cell": "one special quasirandom structure of 32 atoms", "unstrained_a_by_Vegards_law_A": 5.609, "mean_strain_in_plane_percent": 0.73, "strain_along_growth_axis_percent": -0.66, "mean_tensile_stress_in_plane_GPa": 1.0, "mean_bond_lengths_A": {"Hg–S": 2.553, "Mg–S": 2.444, "Zn–S": 2.357}, "band_gap_eV": {"HSE06": 2.55, "HSE06 with spin–orbit coupling": 2.539}, "HSE06_valleys_above_conduction_edge_eV": {"Γ": [0.0], "L": [1.53, 1.56, 1.37, 1.8], "X": [1.73, 1.72, 1.68], "Δ": [1.86, 1.85, 1.79]}, "splitting_of_top_two_valence_bands_from_its_parents_under_this_strain_eV": 0.048, "small_cells_own_highest_level_above_the_valence_edge_eV": 0.084, "structure_before_relaxing": {"cell_A": [[7.99, 0.0, 0.0], [0.0, 11.3, 0.0], [0.0, 0.0, 7.898]], "symbols": ["Hg", "S", "Hg", "S", "Zn", "S", "Zn", "S", "Hg", "S", "Mg", "S", "Hg", "S", "Zn", "S", "Zn", "S", "Mg", "S", "Zn", "S", "Zn", "S", "Mg", "S", "Mg", "S", "Mg", "S", "Mg", "S"], "positions_A": [[0.0, 0.0, 0.987], [0.0, 1.412, 2.962], [1.998, 2.825, 2.962], [1.998, 4.238, 0.987], [0.0, 0.0, 4.936], [0.0, 1.412, 6.911], [1.998, 2.825, 6.911], [1.998, 4.238, 4.936], [0.0, 5.65, 0.987], [0.0, 7.062, 2.962], [1.998, 8.475, 2.962], [1.998, 9.888, 0.987], [0.0, 5.65, 4.936], [0.0, 7.062, 6.911], [1.998, 8.475, 6.911], [1.998, 9.888, 4.936], [3.995, 0.0, 0.987], [3.995, 1.412, 2.962], [5.993, 2.825, 2.962], [5.993, 4.238, 0.987], [3.995, 0.0, 4.936], [3.995, 1.412, 6.911], [5.993, 2.825, 6.911], [5.993, 4.238, 4.936], [3.995, 5.65, 0.987], [3.995, 7.062, 2.962], [5.993, 8.475, 2.962], [5.993, 9.888, 0.987], [3.995, 5.65, 4.936], [3.995, 7.062, 6.911], [5.993, 8.475, 6.911], [5.993, 9.888, 4.936]]}, "structure_after_relaxing": {"cell_A": [[7.99, 0.0, 0.0], [0.0, 11.3, 0.0], [0.0, 0.0, 7.88]], "symbols": ["Hg", "S", "Hg", "S", "Zn", "S", "Zn", "S", "Hg", "S", "Mg", "S", "Hg", "S", "Zn", "S", "Zn", "S", "Mg", "S", "Zn", "S", "Zn", "S", "Mg", "S", "Mg", "S", "Mg", "S", "Mg", "S"], "positions_A": [[0.009, -0.04, 0.933], [-0.047, 1.332, 3.085], [2.059, 2.739, 2.973], [2.058, 4.145, 0.852], [0.022, -0.004, 4.986], [-0.003, 1.511, 6.782], [2.023, 2.724, 6.876], [2.072, 4.187, 5.063], [-0.019, 5.623, 0.945], [-0.007, 7.217, 2.96], [2.044, 8.546, 2.986], [2.138, 9.872, 0.923], [-0.029, 5.617, 4.974], [0.061, 7.318, 6.897], [2.051, 8.556, 6.867], [2.018, 9.992, 4.996], [3.98, 0.006, 0.933], [4.076, 1.203, 2.952], [5.976, 2.743, 2.96], [5.911, 4.099, 0.914], [4.008, -0.002, 4.974], [3.99, 1.388, 6.893], [5.959, 2.742, 6.872], [5.89, 4.128, 4.979], [3.988, 5.643, 0.935], [3.994, 7.05, 2.952], [5.94, 8.554, 2.986], [5.841, 9.909, 0.977], [3.992, 5.672, 4.953], [3.944, 7.147, 6.879], [5.944, 8.555, 6.87], [6.001, 10.027, 4.947]]}}, "superlattice_before_relaxing": {"cell_A": [[7.99, 0.0, 0.0], [0.0, 11.3, 0.0], [0.0, 0.0, 31.74]], "symbols": ["Ge", "Ge", "Ge", "Ge", "Ge", "Ge", "Ge", "Ge", "Ge", "Ge", "Ge", "Ge", "Ge", "Ge", "Ge", "Ge", "Ge", "Ge", "Ge", "Ge", "Ge", "Ge", "Ge", "Ge", "Ge", "Ge", "Ge", "Ge", "Ge", "Ge", "Ge", "Ge", "Ge", "Ge", "Ge", "Ge", "Ge", "Ge", "Ge", "Ge", "Ge", "Ge", "Ge", "Ge", "Ge", "Ge", "Ge", "Ge", "Ge", "Ge", "Ge", "Ge", "Ge", "Ge", "Ge", "Ge", "Ge", "Ge", "Ge", "Ge", "Ge", "Ge", "Ge", "Ge", "Hg", "S", "Hg", "S", "Zn", "S", "Zn", "S", "Hg", "S", "Mg", "S", "Hg", "S", "Zn", "S", "Zn", "S", "Mg", "S", "Zn", "S", "Zn", "S", "Mg", "S", "Mg", "S", "Mg", "S", "Mg", "S", "Hg", "S", "Hg", "S", "Zn", "S", "Zn", "S", "Hg", "S", "Mg", "S", "Hg", "S", "Zn", "S", "Zn", "S", "Mg", "S", "Zn", "S", "Zn", "S", "Mg", "S", "Mg", "S", "Mg", "S", "Mg", "S"], "positions_A": [[7.99, 0.0, 0.999], [7.99, 1.412, 2.996], [1.998, 2.825, 2.996], [1.998, 4.238, 0.999], [7.99, 0.0, 4.994], [7.99, 1.412, 6.992], [1.998, 2.825, 6.992], [1.998, 4.238, 4.994], [7.99, 0.0, 8.989], [7.99, 1.412, 10.987], [1.998, 2.825, 10.987], [1.998, 4.238, 8.989], [7.99, 0.0, 12.984], [7.99, 1.412, 14.982], [1.998, 2.825, 14.982], [1.998, 4.238, 12.984], [7.99, 5.65, 0.999], [7.99, 7.062, 2.996], [1.998, 8.475, 2.996], [1.998, 9.888, 0.999], [7.99, 5.65, 4.994], [7.99, 7.062, 6.992], [1.998, 8.475, 6.992], [1.998, 9.888, 4.994], [7.99, 5.65, 8.989], [7.99, 7.062, 10.987], [1.998, 8.475, 10.987], [1.998, 9.888, 8.989], [7.99, 5.65, 12.984], [7.99, 7.062, 14.982], [1.998, 8.475, 14.982], [1.998, 9.888, 12.984], [3.995, 0.0, 0.999], [3.995, 1.412, 2.996], [5.993, 2.825, 2.996], [5.993, 4.238, 0.999], [3.995, 0.0, 4.994], [3.995, 1.412, 6.992], [5.993, 2.825, 6.992], [5.993, 4.238, 4.994], [3.995, 0.0, 8.989], [3.995, 1.412, 10.987], [5.993, 2.825, 10.987], [5.993, 4.238, 8.989], [3.995, 0.0, 12.984], [3.995, 1.412, 14.982], [5.993, 2.825, 14.982], [5.993, 4.238, 12.984], [3.995, 5.65, 0.999], [3.995, 7.062, 2.996], [5.993, 8.475, 2.996], [5.993, 9.888, 0.999], [3.995, 5.65, 4.994], [3.995, 7.062, 6.992], [5.993, 8.475, 6.992], [5.993, 9.888, 4.994], [3.995, 5.65, 8.989], [3.995, 7.062, 10.987], [5.993, 8.475, 10.987], [5.993, 9.888, 8.989], [3.995, 5.65, 12.984], [3.995, 7.062, 14.982], [5.993, 8.475, 14.982], [5.993, 9.888, 12.984], [0.009, 11.26, 16.913], [7.943, 1.332, 19.066], [2.059, 2.739, 18.953], [2.058, 4.145, 16.833], [0.022, 11.296, 20.967], [7.988, 1.511, 22.762], [2.023, 2.724, 22.856], [2.072, 4.187, 21.044], [7.971, 5.623, 16.925], [7.983, 7.217, 18.941], [2.044, 8.546, 18.967], [2.138, 9.872, 16.904], [7.961, 5.617, 20.955], [0.061, 7.318, 22.878], [2.051, 8.556, 22.847], [2.018, 9.992, 20.977], [3.98, 0.006, 16.913], [4.076, 1.203, 18.933], [5.976, 2.743, 18.94], [5.911, 4.099, 16.895], [4.008, 11.298, 20.955], [3.99, 1.388, 22.873], [5.959, 2.742, 22.852], [5.89, 4.128, 20.96], [3.988, 5.643, 16.916], [3.994, 7.05, 18.932], [5.94, 8.554, 18.967], [5.841, 9.909, 16.957], [3.992, 5.672, 20.934], [3.944, 7.147, 22.86], [5.944, 8.555, 22.851], [6.001, 10.027, 20.928], [0.009, 11.26, 24.793], [7.943, 1.332, 26.945], [2.059, 2.739, 26.833], [2.058, 4.145, 24.712], [0.022, 11.296, 28.846], [7.988, 1.511, 30.642], [2.023, 2.724, 30.736], [2.072, 4.187, 28.923], [7.971, 5.623, 24.805], [7.983, 7.217, 26.82], [2.044, 8.546, 26.846], [2.138, 9.872, 24.783], [7.961, 5.617, 28.835], [0.061, 7.318, 30.757], [2.051, 8.556, 30.727], [2.018, 9.992, 28.856], [3.98, 0.006, 24.793], [4.076, 1.203, 26.812], [5.976, 2.743, 26.82], [5.911, 4.099, 24.774], [4.008, 11.298, 28.835], [3.99, 1.388, 30.753], [5.959, 2.742, 30.732], [5.89, 4.128, 28.84], [3.988, 5.643, 24.795], [3.994, 7.05, 26.812], [5.94, 8.554, 26.847], [5.841, 9.909, 24.837], [3.992, 5.672, 28.813], [3.944, 7.147, 30.74], [5.944, 8.555, 30.73], [6.001, 10.027, 28.807]]}, "superlattice_after_relaxing": {"cell_A": [[7.99, 0.0, 0.0], [0.0, 11.3, 0.0], [0.0, 0.0, 31.74]], "symbols": ["Ge", "Ge", "Ge", "Ge", "Ge", "Ge", "Ge", "Ge", "Ge", "Ge", "Ge", "Ge", "Ge", "Ge", "Ge", "Ge", "Ge", "Ge", "Ge", "Ge", "Ge", "Ge", "Ge", "Ge", "Ge", "Ge", "Ge", "Ge", "Ge", "Ge", "Ge", "Ge", "Ge", "Ge", "Ge", "Ge", "Ge", "Ge", "Ge", "Ge", "Ge", "Ge", "Ge", "Ge", "Ge", "Ge", "Ge", "Ge", "Ge", "Ge", "Ge", "Ge", "Ge", "Ge", "Ge", "Ge", "Ge", "Ge", "Ge", "Ge", "Ge", "Ge", "Ge", "Ge", "Hg", "S", "Hg", "S", "Zn", "S", "Zn", "S", "Hg", "S", "Mg", "S", "Hg", "S", "Zn", "S", "Zn", "S", "Mg", "S", "Zn", "S", "Zn", "S", "Mg", "S", "Mg", "S", "Mg", "S", "Mg", "S", "Hg", "S", "Hg", "S", "Zn", "S", "Zn", "S", "Hg", "S", "Mg", "S", "Hg", "S", "Zn", "S", "Zn", "S", "Mg", "S", "Zn", "S", "Zn", "S", "Mg", "S", "Mg", "S", "Mg", "S", "Mg", "S"], "positions_A": [[7.984, 0.104, 1.053], [7.991, 1.662, 2.95], [1.994, 3.073, 3.011], [1.992, 4.286, 0.905], [7.979, 0.214, 4.933], [7.979, 1.638, 6.927], [1.988, 3.048, 6.982], [1.99, 4.474, 5.001], [7.978, 0.233, 8.922], [7.979, 1.642, 10.912], [1.981, 3.06, 10.978], [1.983, 4.469, 8.975], [7.983, 0.225, 12.891], [7.99, 1.666, 14.839], [2.064, 2.952, 14.901], [2.018, 4.491, 12.976], [8.004, 5.725, 1.053], [7.98, 7.289, 2.956], [1.992, 8.701, 2.976], [1.999, 10.002, 0.918], [7.978, 5.877, 4.956], [7.978, 7.302, 6.943], [1.989, 8.708, 6.982], [1.991, 10.104, 4.976], [7.977, 5.88, 8.923], [7.977, 7.281, 10.917], [1.982, 8.702, 10.982], [1.983, 10.12, 8.981], [7.983, 5.872, 12.906], [7.982, 7.353, 14.825], [2.082, 8.608, 14.906], [2.011, 10.14, 12.98], [3.999, 0.105, 1.049], [3.988, 1.665, 2.949], [5.991, 3.075, 2.973], [5.998, 4.313, 0.863], [3.99, 0.218, 4.936], [3.983, 1.632, 6.943], [5.979, 3.047, 6.978], [5.983, 4.463, 4.983], [3.982, 0.231, 8.951], [3.983, 1.661, 10.936], [5.986, 3.06, 10.99], [5.982, 4.467, 8.977], [3.984, 0.275, 12.935], [3.984, 1.443, 15.079], [5.917, 2.938, 14.927], [5.957, 4.491, 12.998], [3.982, 5.714, 1.038], [3.995, 7.289, 2.939], [5.987, 8.72, 2.974], [5.991, 10.007, 0.908], [3.99, 5.879, 4.947], [3.985, 7.294, 6.944], [5.979, 8.708, 6.989], [5.983, 10.099, 4.986], [3.982, 5.878, 8.936], [3.985, 7.301, 10.921], [5.985, 8.705, 10.978], [5.982, 10.122, 8.982], [3.986, 5.93, 12.927], [3.996, 7.101, 15.056], [5.9, 8.612, 14.878], [5.961, 10.149, 12.967], [0.012, 11.378, 16.737], [7.941, 1.046, 19.154], [2.037, 2.434, 18.958], [2.006, 4.059, 16.942], [0.027, 11.041, 21.055], [7.996, 1.28, 22.833], [2.029, 2.501, 22.869], [2.086, 3.937, 21.041], [7.942, 5.772, 16.729], [7.996, 7.005, 19.041], [2.033, 8.315, 19.022], [2.104, 9.72, 16.961], [7.981, 5.374, 20.988], [0.091, 7.079, 22.923], [2.079, 8.319, 22.882], [2.034, 9.759, 21.026], [4.003, -0.14, 16.929], [4.095, 0.956, 19.012], [6.005, 2.466, 19.008], [5.971, 3.971, 17.032], [4.018, 11.061, 21.026], [4.002, 1.166, 22.924], [5.969, 2.522, 22.878], [5.9, 3.897, 20.987], [4.015, 5.462, 17.092], [4.008, 6.87, 19.071], [5.976, 8.324, 18.977], [5.895, 9.714, 16.923], [3.997, 5.423, 21.02], [3.972, 6.911, 22.929], [5.98, 8.303, 22.864], [6.004, 9.784, 20.951], [0.026, 11.033, 24.871], [7.951, 1.119, 27.02], [2.077, 2.509, 26.8], [2.073, 3.939, 24.717], [0.022, 11.066, 28.907], [7.984, 1.3, 30.748], [1.993, 2.671, 30.841], [2.058, 3.953, 28.892], [7.976, 5.404, 24.849], [7.986, 7.0, 26.872], [2.048, 8.305, 26.853], [2.155, 9.642, 24.814], [7.953, 5.364, 28.843], [0.088, 7.028, 30.84], [2.022, 8.474, 30.809], [2.014, 9.77, 28.83], [4.004, -0.232, 24.823], [4.087, 0.969, 26.838], [5.979, 2.497, 26.804], [5.918, 3.883, 24.797], [4.006, 11.068, 28.859], [3.991, 1.285, 30.728], [5.978, 2.698, 30.794], [5.88, 3.909, 28.778], [4.004, 5.426, 24.862], [3.999, 6.827, 26.879], [5.944, 8.318, 26.841], [5.863, 9.671, 24.843], [3.974, 5.412, 28.852], [3.921, 6.972, 30.767], [5.987, 8.327, 30.714], [6.003, 9.792, 28.789]]}, "run_times": ["r²SCAN+rVV10 relaxation of a strained layer in VASP, 2 runs (4 to 32 atoms): 65 to 2,803 s each on 16 vCPUs (AMD EPYC, Intel Xeon).", "r²SCAN and HSE06 levels of a strained layer in VASP, 2 runs (4 to 32 atoms): 246 to 989 s each on 16 vCPUs (AMD EPYC, Intel Xeon).", "r²SCAN levels of a strained layer, without and with spin–orbit coupling, in VASP, 2 runs (4 to 32 atoms): 62 to 460 s each on 16 vCPUs (AMD EPYC, Intel Xeon).", "r²SCAN relaxation of the superlattice in VASP, 2 runs (128 atoms): 2,220 to 4,347 s each on 60 vCPUs (Intel Xeon)."]}